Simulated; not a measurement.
{"formula": "BaSr5Zn6", "space_group": "Cmmm", "property": "electric field gradients and quadrupole couplings", "method": {"name": "r²SCAN", "program": "dft", "known_error": "In our tests on 74 crystals, 83 quadrupole couplings of various elements lay typically 10% from the measured ones, and within 25% four times in five, though small ones can be far off."}, "notes": ["The gradients are for atoms at rest. Vzz is the tensor's principal value of largest size. A coupling is the size of eQVzz/h, for the isotope's tabulated quadrupole moment Q (Stone, IAEA, INDC(NDS)-0833, 2021). A site's number counts its element's sites in the structure's order."], "caution": "Some of these results are doubtful; see the notes after them.", "values": {"sites": {"Ba": {"Vzz_1e21_V_per_m2": 0.82, "asymmetry": 0.76, "isotope": "137Ba", "quadrupole_coupling_size_MHz": 4.66, "highest_NQR_line_MHz": 2.55}, "Sr1": {"Vzz_1e21_V_per_m2": 1.5, "asymmetry": 0.11, "isotope": "87Sr", "quadrupole_coupling_size_MHz": 11.0, "highest_NQR_line_MHz": 1.84}, "Sr2": {"Vzz_1e21_V_per_m2": -0.43, "asymmetry": 0.04, "isotope": "87Sr", "quadrupole_coupling_size_MHz": 3.15, "highest_NQR_line_MHz": 0.525}, "Sr3": {"Vzz_1e21_V_per_m2": null}, "Zn1": {"Vzz_1e21_V_per_m2": 0.73, "asymmetry": 0.83, "Vzz_axis": "along a", "isotope": "67Zn", "quadrupole_coupling_size_MHz": 2.15, "highest_NQR_line_MHz": 0.586}, "Zn2": {"Vzz_1e21_V_per_m2": 0.69, "asymmetry": 0.39, "Vzz_axis": "along its bonds to Ba and Sr", "isotope": "67Zn", "quadrupole_coupling_size_MHz": 2.05, "highest_NQR_line_MHz": 0.597}}}, "structure": {"cell": {"a": 5.556, "b": 16.651, "c": 7.806}, "sites": [["Ba", "2a", 0, 0, 0], ["Sr", "2d", 0, 0, 0.5], ["Sr", "4i", 0, 0.3327, 0], ["Sr", "4j", 0, 0.3341, 0.5], ["Zn", "4l", 0, 0.5, 0.2586], ["Zn", "8n", 0, 0.1694, 0.2548]], "relaxed_in": "r²SCAN", "starting_structure": "a calculated one from the Alexandria database"}, "ground_state": {"method": "r²SCAN", "program": "dft", "energy_above_hull_meV_per_atom": 42, "magnetic_order": "none"}, "notes_on_the_results": {"notes": ["In 10²¹ V/m², Vzz comes out as +0.26 (asymmetry 0.02) at Sr3. That isn't given as a value, since it changes much with the k-points.", "At Zn1, a coarser mesh of k-points changes the gradient by 10%.", "At Zn2, a coarser mesh of k-points changes the gradient by 7%.", "At Ba, Sr1 and Sr2, a coarser mesh of k-points may change the gradient by up to a quarter, or by 0.04 × 10²¹ V/m² where it is small.", "Where the asymmetry is near 1, Vzz's sign and axis say little."]}, "run_times": {"this_property": ["r²SCAN single point with electric field gradients, 2 runs (12 atoms): 12 s (270 k-points) and 16 s (540 k-points) on 16 vCPUs (AMD EPYC)."]}}